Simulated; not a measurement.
{"formula": "Y3Al5O12", "space_group": "Ia-3d", "property": "the elastic constants, and the bulk, shear and Young's moduli", "method": {"name": "small strains, starting from the crystal as relaxed in revPBE", "program": "our DFT code", "run_in": "revPBE", "as_run": ["Our DFT code strained the relaxed crystal, in revPBE."], "in_general": "The cell is strained slightly along each independent direction, its atoms are relaxed, and the elastic constants are read from the stresses, in the ground state's own method and magnetic order. The moduli are Hill's means for a dense polycrystal at 0 K. They say how a perfect crystal gives at first, and nothing of when it yields or breaks. Our DFT code, VASP or ABINIT gives the forces and stresses, and our own scripts fit the constants to them. Outside our DFT code they also relax the atoms, and they correct VASP's stress for its cutoff."}, "notes": ["Our DFT code strained the relaxed crystal, in revPBE."], "values": {"bulk_modulus_in_GPa": 160, "shear_modulus_in_GPa": 99, "Young's_modulus_in_GPa": 246}, "structure": {"cell": {"a": 12.184}, "sites": [["Y", "24c", 0.125, 0, 0.25], ["Al", "16a", 0, 0, 0], ["Al", "24d", 0.375, 0, 0.25], ["O", "96h", 0.0301, 0.05, 0.6494]], "relaxed_in": "revPBE", "starting_structure": "a measured one from the Crystallography Open Database"}, "notes_on_the_results": {"notes": ["Elastic constants in GPa (atoms relaxed under strains of about 1%): C₁₁ = 285, C₁₂ = 96.8, C₄₄ = 102.", "A polycrystal, by Hill's mean: bulk modulus 160 GPa, shear modulus 98.9 GPa, Young's modulus 246 GPa, Poisson's ratio 0.24."]}, "run_times": {"this_calculation": ["Our DFT code, revPBE relaxation in a fixed cell for the elastic constants, 2 runs (80 atoms, 3×3×3 k-mesh, 5 steps): 26 to 57 s each on 16 vCPUs (AMD EPYC)."]}}